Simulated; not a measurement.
{"film": "amorphous In–Ga oxide (In:Ga = 2:1)", "atoms_in_a_cell": {"In": 48, "Ga": 24, "O": 108}, "method": "Plane-wave PAW calculations in our DFT code, on periodic amorphous cells of about 72 metal atoms, which a learned potential quenched and r²SCAN relaxed. The other methods are single points there, and the nuclei are at rest. DD-PBE0 has 1/ε∞ of exact exchange, and HISS is a double range-separated hybrid. DD-RSH-CAM has Thomas and Fermi's range here, counting the d shells, which isn't fitted to ε(q) as the published method's is. In the gaps that share is 0.259 and that range 1.28 Å⁻¹, while for ε∞ DD-PBE0's share is 1.11 over r²SCAN's ε∞ of the cell. The structures are from the one k-point (¼, ¼, ¼), and the levels and masses from a 2×2×2 mesh that includes Γ. Permittivities are by perturbation theory, with the field on a shifted 2×2×2 mesh. The middle of the smooth cutoff is at 540 eV, or 510 in the hybrids and 570 in TASK, and the ageing's trials were at 330.", "film's_making": "The film is modelled by 8 cubic, periodic and stoichiometric cells of 180 atoms, with no surface and no hydrogen of their own. A learned potential cooled each from a melt, at 10 K/ps from 1,900 to 700 K, at no pressure. r²SCAN relaxed the cells to zero pressure, though a cube keeps a shear stress of about 1 GPa, and aged them: it put a vacancy (neutral, and +2) or a proton at each O, or a hydride beside each metal atom, relaxed, undid that and relaxed again, and kept any form that was over 0.04 eV lower with no O–O or metal–metal bond. A wider search can still find lower ones. A sputtered or ALD film isn't made so, and its structure may differ.", "definitions": "The gap is from the highest filled level to the lowest empty one. The former is a localised tail state, so it isn't a Tauc gap. An edge's zero is the electrostatic potential within 0.5 Å of the O nuclei, less the free atom's, as a mean. It depends on the PAW datasets, so only changes between films in one method mean anything. Those aren't band offsets, since the zero moves with O's neighbours, as a core level does. The mass is the mean of three at the conduction band's minimum, with no carriers. The ions' part is harmonic and at fixed strain, and one soft mode can raise it greatly, so a film's is its cells' median. A metal atom is bonded to each O within 2.65 Å for In, 2.4 for Ga and 2.5 for Zn. The number of atoms that a state is spread over is the inverse of the sum of their shares' squares. Bragg strength is the mean of the three largest |⟨exp(ik·r)⟩|², and crystal-like atoms are counted by Steinhardt's q₆, each for the more ordered of the cations and the anions. A cell that passed 0.35 or 25% was dropped.", "known_errors": "In one cell of InGaZnO₄, Γ alone gave gaps within 0.05 eV (1.1%) of this mesh's in r²SCAN, TASK, HSE06, PBE0, DD-RSH-CAM and G₀W₀, and finer meshes raised r²SCAN's ε∞ by 0.4%. G₀W₀'s gap there, at Γ, was 21% wider from HSE06 than from r²SCAN. Before any ageing, eight cells of InGaZnO₄ that were three times as large had mean gaps at Γ 11 ± 4% narrower in r²SCAN and 7 ± 2% in HSE06 than eight of this size (with standard errors). So the gap isn't converged in size, probably since a larger cell holds a deeper tail state. In r²SCAN those cells were 1.3 ± 0.8% denser, and their mean bonds 0.1 to 0.2% longer. For ten cells drawn at random across the films, r²SCAN in VASP (at 600 eV, with its own PAW datasets) gave gaps at Γ 1.2 to 2.7% narrower than our DFT code's, and pressures of 0.8 to 1.1 GPa, which our DFT code's stiffnesses turn into 0.8 to 1.2% more volume. With harder datasets, at 750 eV and Γ alone, one of them had −0.6 GPa.", "lab_check": "Against measured films, r²SCAN's densities of InGaZnO₄, In₂O₃ and Ga₂O₃ were 2.3% off and the peaks of six bond lengths 0.9% (root mean squares), within our bars of 5 and 2%. Ten measured gaps, of eight compositions from In:Ga:Zn 1:0:1 to Ga₂O₃, were compared with the nearest of ours. On average HSE06's were 21% too narrow, which misses our bar of 15%, r²SCAN's 56%, TASK's 25% and those of G₀W₀ on r²SCAN 6%, while HISS's were 8% too wide, DD-PBE0's 9% and DD-RSH-CAM's 34%. A measured gap is an extrapolated onset, which leaves out the tail states that set these. HSE06's changes with composition were off by 18% of the measured changes (0.14 eV), within our bar of 50%. With no bar set, for InGaZnO₄ and Ga₂O₃ the root of DD-PBE0's ε∞ was 3 to 5% under the refractive index at 620 to 980 nm, and that ε∞ with the ions' part was 1 and 10% over the static permittivity. The masses and edges weren't checked.", "network_in_r²SCAN": {"percent_of_atoms_by_their_number_of_bonds": {"In": {"4": 3, "5": 33, "6": 60, "7": 5}, "Ga": {"4": 46, "5": 48, "6": 6}, "O": {"3": 47, "4": 53, "5": 1}}, "bonds'_quartiles_Å": {"In–O": [2.11, 2.164, 2.242], "Ga–O": [1.851, 1.896, 1.956]}, "percent_of_linked_polyhedra_that_share": {"a corner": 71, "an edge": 29, "a face": 0}, "radius_of_a_cell's_widest_void_to_the_nuclei_Å": 2.5, "Bragg_strength": 0.21, "percent_of_crystal-like_atoms": 9, "mean_Bader_charges_e": {"In": 1.95, "Ga": 1.95, "O": -1.3}}, "edge_states_in_HSE06": {"highest_filled": {"atoms_that_it_is_spread_over": 9, "percent_on": {"In": 4, "Ga": 1, "O": 94}}, "lowest_empty": {"atoms_that_it_is_spread_over": 161, "percent_on": {"In": 36, "Ga": 11, "O": 53}}}, "warnings_on_these_values": ["permittivities: soft_polar_mode (in 6 of 8 cells)", "permittivities: an atom moved over 0.3 Å in their tighter relaxation (in 1 of 8 cells)"], "values": {"gap, in eV": {"mean": {"r²SCAN": 1.44, "TASK": 2.41, "HSE06": 2.44, "HISS": 3.4, "DD-PBE0": 3.22, "DD-RSH-CAM": 3.93, "G₀W₀ on r²SCAN": 2.74}, "standard_deviation_over_cells": {"r²SCAN": 0.08, "TASK": 0.09, "HSE06": 0.08, "HISS": 0.09, "DD-PBE0": 0.09, "DD-RSH-CAM": 0.09, "G₀W₀ on r²SCAN": 0.11}}, "valence edge against a reference at the O atoms, in eV": {"mean": {"r²SCAN": -10.45, "TASK": -11.0, "HSE06": -11.18, "HISS": -12.22, "DD-PBE0": -11.66, "DD-RSH-CAM": -12.39}, "standard_deviation_over_cells": {"r²SCAN": 0.07, "TASK": 0.07, "HSE06": 0.07, "HISS": 0.08, "DD-PBE0": 0.07, "DD-RSH-CAM": 0.08}}, "conduction edge against a reference at the O atoms, in eV": {"mean": {"r²SCAN": -9.01, "TASK": -8.59, "HSE06": -8.74, "HISS": -8.83, "DD-PBE0": -8.44, "DD-RSH-CAM": -8.46}, "standard_deviation_over_cells": {"r²SCAN": 0.02, "TASK": 0.03, "HSE06": 0.02, "HISS": 0.02, "DD-PBE0": 0.02, "DD-RSH-CAM": 0.02}}, "electron's effective mass, in m₀": {"mean": {"r²SCAN": 0.214, "TASK": 0.264, "HSE06": 0.234}, "standard_deviation_over_cells": {"r²SCAN": 0.004, "TASK": 0.004, "HSE06": 0.004}}, "optical permittivity ε∞": {"mean": {"r²SCAN": 4.22, "DD-PBE0": 3.86}, "standard_deviation_over_cells": {"r²SCAN": 0.04, "DD-PBE0": 0.05}}, "ions' part of the static permittivity": {"median": {"r²SCAN": 11.0}, "standard_deviation_over_cells": {"r²SCAN": 0.9}}, "density, in g/cm³": {"mean": {"r²SCAN": 6.44}, "standard_deviation_over_cells": {"r²SCAN": 0.08}}, "mean In–O bond, in Å": {"mean": {"r²SCAN": 2.19}, "standard_deviation_over_cells": {"r²SCAN": 0.007}}, "mean Ga–O bond, in Å": {"mean": {"r²SCAN": 1.918}, "standard_deviation_over_cells": {"r²SCAN": 0.014}}, "mean number of bonds of In": {"mean": {"r²SCAN": 5.67}, "standard_deviation_over_cells": {"r²SCAN": 0.1}}, "mean number of bonds of Ga": {"mean": {"r²SCAN": 4.59}, "standard_deviation_over_cells": {"r²SCAN": 0.14}}, "mean number of bonds of O": {"mean": {"r²SCAN": 3.54}, "standard_deviation_over_cells": {"r²SCAN": 0.07}}}, "ageing_in_r²SCAN": {"trials": 3190, "of_which_lowered_the_cell": 5, "lower_forms_taken": 4, "each_cell's_fall_in_energy_eV": [0.0, 0.0, 0.06, 0.06, 0.11, 0.14, 0.0, 0.0], "like_trials_afterwards_at_random_sites": 192, "falls_of_over_0.04_eV_in_those": []}, "note_on_the_runs": "A run of the ageing, or of its test, holds dozens to hundreds of relaxations, of which only the longest gives the steps and atoms below. A figure in a warning there is one run's.", "run_times": ["anneals by molecular dynamics, and relaxations with a learned potential, and not DFT, 7 runs (180 atoms): 178 to 1,066 s each on one shared H100.", "r²SCAN relaxation of the atoms and the volume, in our DFT code, 8 runs (180 atoms): 36 to 55 s each on 16 vCPUs (AMD EPYC).", "r²SCAN relaxations that age the cell, in our DFT code, 16 runs (179 to 181 atoms): 168 to 1,222 s each on one H200.", "permittivities by perturbation theory, in r²SCAN and then DD-PBE0, in our DFT code, 8 runs (180 atoms): 186 to 210 s each on one H200.", "single points in r²SCAN, TASK, HSE06, HISS, DD-PBE0, DD-RSH-CAM, with the search for lower states, in our DFT code, 8 runs (180 atoms): 202 to 241 s each on one H200.", "G₀W₀ on r²SCAN, in our DFT code, 8 runs (180 atoms): 40 to 50 s each on one H200.", "effective masses by perturbation theory, in r²SCAN, TASK and HSE06, in our DFT code, 8 runs (180 atoms): 23 to 32 s each on one H200.", "r²SCAN relaxations that test the cell's ageing, in our DFT code, 8 runs (179 atoms): 103 to 123 s each on one H200.", "r²SCAN relaxation of the atoms and the volume, in our DFT code, 4 runs (180 atoms): 8 to 16 s each on one H200."]}